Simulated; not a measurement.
{"formula": "BaPdPtSn", "space_group": "R3m", "property": "orbital make-up of the electronic states", "method": {"name": "r²SCAN, with Löwdin's projections of the states", "program": "our DFT code", "known_error": "In our tests on 61 crystals, our DFT code and VASP agreed within 0.05 eV on a centre and 1 point on a share nine times in ten, but another choice of orbitals often changes a share by 10 to 60% of itself, and typically moves a centre by 0.1 eV, or by 0.3 for an early metal's d and 0.7 for a metal's p."}, "notes": ["Our DFT code projects the states on free atoms' orbitals, made orthogonal by Löwdin's method, and our own script averages over energy, so counts and shares are approximate.", "A shell's centre is the mean energy of the middle 80% of its filled states, over all its element's atoms, and its marks are the means around their 10% and 90% points. Its count includes its share of the bonds, so a formally empty shell has one too.", "Energies are from the Fermi level, and states are counted down to −12 eV, or −17 for Ba 5p, Sn 5s and Sn 5p. A shell may have gaps between its marks, so its centre is a mean and needn't be a level. Weight in a distant band can pull a mark far out, and the centre too.", "Densities of states are of both spins, and are converged to about 5%, except beside narrow peaks and in dips. Those at the Fermi level are averaged over about 0.1 eV, so beside a steep edge they take in its tail.", "The rest of the states lies in shells that aren't named, such as most elements' outer s, or in no orbital, as between the atoms. Most metals' empty p shells aren't projected on, so their neighbours' counts and shares take in part of that weight.", "The empty d shell of Ba is projected on for the shares, and not for the counts.", "The d shell of Ba is wide enough to take in part of the neighbours' states, so its weight at the Fermi level can be too high.", "These states are calculated without spin–orbit coupling, which would split Ba 5p, Pt 5d and Sn 5p."], "values": {"filled_shells": {"Ba 5p": {"electrons_per_atom": 6.0, "centre_eV": -13.77, "lower_mark_eV": -13.9, "upper_mark_eV": -13.5}, "Pd 4d": {"electrons_per_atom": 9.5, "centre_eV": -2.96, "lower_mark_eV": -4.6, "upper_mark_eV": -1.8}, "Pt 5d": {"electrons_per_atom": 9.2, "centre_eV": -3.1, "lower_mark_eV": -4.7, "upper_mark_eV": -1.8}, "Sn 5s": {"electrons_per_atom": 1.5, "centre_eV": -7.95, "lower_mark_eV": -9.1, "upper_mark_eV": -2.4}, "Sn 5p": {"electrons_per_atom": 3.1, "centre_eV": -3.11, "lower_mark_eV": -5.6, "upper_mark_eV": -0.4}}, "states_at_the_fermi_level_per_eV_per_atom": 0.56, "mean_states_per_eV_per_atom_in_ranges_from_the_fermi_level": {"−1.5 to 0 eV": 0.42, "−0.3 to 0 eV": 0.45, "0 to 0.3 eV": 0.54, "0 to 1.5 eV": 0.51}, "shares_at_the_fermi_level_percent": {"Sn 5p": 36, "Ba 5d": 18, "Pt 5d": 16, "Pd 4d": 12, "Sn 5s": 2, "the rest": 16}, "states_at_the_fermi_level_per_eV_per_atom_of_its_element": {"Ba 5d": 0.41, "Pd 4d": 0.27, "Pt 5d": 0.35, "Sn 5s": 0.04, "Sn 5p": 0.81}}, "structure": {"cell": {"a": 4.616, "c": 16.836}, "sites": [["Ba", "3a", 0, 0, 0], ["Pd", "3a", 0, 0, 0.1951], ["Pt", "3a", 0, 0, 0.803], ["Sn", "3a", 0, 0, 0.4968]], "relaxed_in": "r²SCAN", "starting_structure": "a calculated one from the Alexandria database"}, "ground_state": {"method": "r²SCAN", "program": "our DFT code", "energy_above_hull_meV_per_atom": 30, "magnetic_order": "none"}, "notes_on_the_results": {"notes": ["Within 1.5 eV of the Fermi level the density of states, per eV and atom and averaged over about 0.1 eV, is highest (0.71) at +1.30 eV. Within 1.5 eV of the Fermi level it is lowest (0.34) at −0.85 eV."]}, "run_times": {"this_property": ["Our DFT code, r²SCAN single point with density of states, 2 runs (4 atoms, 9×9×9 k-mesh, 17×17×17 k-mesh for the density of states): 24 to 25 s each on 16 vCPUs (AMD EPYC).", "Of these, the runs added for the analysis of the shells (methods run: r²SCAN) used 6.4 vCPU-minutes.", "Of these, the runs added for the analysis of the Fermi level (methods run: r²SCAN) used 6.7 vCPU-minutes.", "A calculation may also rest on runs that weren't added for it."]}}